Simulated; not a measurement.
{"formula": "CuMnIrO6", "space_group": "P-1", "property": "orbital make-up of the electronic states", "method": {"name": "r²SCAN+U (U = 3 eV on Cu and 1.7 eV on Mn), with Löwdin's projections of the states", "program": "our DFT code", "known_error": "In our tests on eleven compounds of Cr to Ni, VASP's U, which acts on other orbitals than our DFT code's, gave the d states 1 to 9 points more of the valence edge, in one made the lowest empty state another band's, and moved the d states' centre up by up to 0.4 eV and the anion's p down by up to 0.6 in the five where those were compared, while another choice of orbitals often changes a share by 10 to 60% of itself."}, "notes": ["Our DFT code projects the states on free atoms' orbitals, made orthogonal by Löwdin's method, and our own script averages over energy, so counts and shares are approximate.", "A shell's centre is the mean energy of the middle 80% of its filled states, over all its element's atoms, and its marks are the means around their 10% and 90% points. Its count includes its share of the bonds, so a formally empty shell has one too.", "What a shell has below the lowest energy that is counted, as in the 2s bands of N, O and F, is left out, so its count can be short.", "Energies are from the valence-band top, and states are counted down to −12 eV. A shell may have gaps between its marks, so its centre is a mean and needn't be a level. Weight in a distant band can pull a mark far out, and the centre too.", "The U lowers the filled states of the shell that it acts on and raises the empty ones, so these figures depend on its size.", "The shares of the highest filled and the lowest empty state are means over any states that are degenerate with them. Those within 0.3 eV can differ, since a flatter band nearby can outweigh that state.", "The rest of the states lies in shells that aren't named, such as most elements' outer s, or in no orbital, as between the atoms. Most metals' empty p shells aren't projected on, so their neighbours' counts and shares take in part of that weight.", "These states are calculated without spin–orbit coupling, which would split Ir 5d.", "The remaining notes are on the crystal's structure and ground state.", "With spin–orbit coupling a gap in r²SCAN+U is usually too narrow, so it needn't be nearer the real one than the gap without.", "The magnetic orders were compared without spin–orbit coupling, which is strong on Ir, and can change which is lowest.", "r²SCAN+U can choose the wrong magnetic order, or give one to a crystal that really has none.", "Where Cu is beyond divalent, the gap and the moments can be false: r²SCAN with a U gave both to LaCuO₃, whose films are paramagnetic metals (Wang et al., arXiv:2504.07369, 2025).", "With a U, an order of the d orbitals can distort a crystal far more than it really does."], "caution": "The crystal's structure or ground state is in some doubt; see the notes after the results.", "structure": {"cell": {"a": 4.903, "b": 4.91, "c": 8.828, "alpha": 93.15, "beta": 92.55, "gamma": 117.65}, "sites": [["Cu", "1a", 0, 0, 0], ["Cu", "1b", 0, 0, 0.5], ["Mn", "2i", 0.3292, 0.6697, 0.2497], ["Ir", "2i", 0.3345, 0.6673, 0.7489], ["O", "2i", 0.008, 0.6605, 0.8678], ["O", "2i", 0.0152, 0.6649, 0.3708], ["O", "2i", 0.3327, 0.9812, 0.1318], ["O", "2i", 0.3412, 0.9929, 0.6327], ["O", "2i", 0.3719, 0.382, 0.3656], ["O", "2i", 0.3826, 0.3773, 0.8652]], "relaxed_in": "r²SCAN+U (U = 3 eV on Cu and 1.7 eV on Mn)", "starting_structure": "a calculated one from the Alexandria database"}, "values": {"filled_shells": {"Cu 3d": {"electrons_per_atom": 9.2, "centre_eV": -3.72, "lower_mark_eV": -5.9, "upper_mark_eV": -1.8}, "Mn 3d": {"electrons_per_atom": 4.8, "centre_eV": -4.45, "lower_mark_eV": -6.9, "upper_mark_eV": -1.7}, "Ir 5d": {"electrons_per_atom": 6.1, "centre_eV": -4.96, "lower_mark_eV": -7.3, "upper_mark_eV": -0.6}, "O 2p": {"electrons_per_atom": 4.8, "centre_eV": -3.66, "lower_mark_eV": -6.9, "upper_mark_eV": -0.9}}, "shares_within_0.3_eV_of_the_valence_band_top_percent": {"O 2p": 62, "Ir 5d": 29, "Cu 3d": 4, "Mn 3d": 3, "the rest": 2}, "shares_within_0.3_eV_of_the_conduction_band_bottom_percent": {"O 2p": 44, "Ir 5d": 41, "Mn 3d": 6, "Cu 3d": 5, "the rest": 4}, "shares_of_the_highest_filled_state_percent": {"O 2p": 64, "Ir 5d": 29, "Mn 3d": 3, "Cu 3d": 1, "the rest": 2}, "shares_of_the_lowest_empty_state_percent": {"O 2p": 39, "Ir 5d": 39, "Mn 3d": 9, "Cu 3d": 9, "the rest": 5}}, "ground_state": {"method": "r²SCAN+U", "program": "our DFT code", "energy_above_hull_meV_per_atom": 65, "magnetic_order": "antiferromagnetic"}, "notes_on_the_results": {"notes": ["The remaining notes are on the crystal's structure and ground state.", "The crystal's structure is within 0.1 Å of space group C2/c.", "The crystal's relaxation began in space group P-31c with 18 atoms in the primitive cell, and didn't keep that symmetry.", "The electrons with a U may settle in several states, and this is the lowest that a search found in this cell.", "The ground state's band edges weren't searched for again with spin–orbit coupling, so its gap with that may be too wide.", "The crystal has moments on Ir, which has no U, and in our tests on such compounds the gap in r²SCAN+U was typically a third of HSE06's."]}, "run_times": {"this_property": ["Our DFT code, r²SCAN+U single point with density of states (36 atoms, 96 k-points, 588-point k-mesh for the density of states, spin-polarised): 4.1 min on 16 vCPUs (AMD EPYC)."]}}